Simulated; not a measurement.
{"formula": "RbBe2F5", "space_group": "C2", "property": "lattice thermal conductivity", "of": {"temperature_K": 600}, "method": {"name": "the phonons' Boltzmann equation with three-phonon, four-phonon and isotope scattering, and wave-like tunnelling between branches, on forces from r²SCAN", "program": "The DFT code, phono3py 4.13 and FourPhonon 1.3, with our own scripts for the force constants", "known_error": "In our tests near 300 K, some in PBEsol, crystals that were too anharmonic for this method or had imaginary modes came out at 0.3 to 4 times the measured value."}, "notes": ["The crystal is taken as perfectly ordered, and any mixing of its elements on one kind of site, as in a solid solution, would usually lower the conductivity, and greatly if their masses differ widely.", "An element's sites are numbered in the order in which the structure lists them.", "Wavevectors q are in the reciprocal axes of the conventional cell.", "The remaining notes are on the crystal's structure and ground state.", "The gap of a halide in r²SCAN is typically 25 to 35% too narrow, by our tests."], "caution": "Some of these results are doubtful; see the notes after them.", "structure": {"cell": {"a": 8.184, "b": 4.474, "c": 6.157, "beta": 94.76}, "sites": [["Rb", "2a", 0, 0, 0], ["Be", "4c", 0.1657, 0.5839, 0.5885], ["F", "2b", 0, 0.7378, 0.5], ["F", "4c", 0.1622, 0.4804, 0.8179], ["F", "4c", 0.1967, 0.3265, 0.4248]], "relaxed_in": "r²SCAN", "starting_structure": "a calculated one from the Materials Project"}, "values": {"conductivity_W_per_m_K": null}, "ground_state": {"method": "r²SCAN", "program": "dft", "energy_above_hull_meV_per_atom": 0, "magnetic_order": "none"}, "notes_on_the_results": {"notes": ["The conductivity isn't settled, since at 600 K the calculated widths of its phonons are on average 19.2% of their frequencies, counting none as over 100%, and we trust this perturbation theory only up to 8%. Without four-phonon scattering, whose calculated rates are unsure once they are so high, the mean width would be 8.1%. The fitted force constants give no imaginary phonon.", "The solution itself came to 1.03 W/(m K), as a mean over directions. That and the figures below may be far off, and count as no values. In our tests, crystals that were too anharmonic mostly came out at 0.4 to 0.9 times their measured conductivities, but CuI at 4 times. The force constants were fitted to the forces in 178 randomly displaced supercells, with Born charges found by perturbation theory with r²SCAN.", "By direction, the solution came to 1.26 W/(m K) along a, 1.21 along b and 0.62 along c.", "The heat capacity is 2.66 MJ/(m³ K). In displacements as large as classical thermal motion's, the cubic forces are 28% of the harmonic ones. The strongest bonds set that figure, which says little of a loosely held atom. Over all the modes, most of which carry little heat, the phonons' widths are on average 19.2% of their frequencies, and would be 8.1% without four-phonon scattering. Four-phonon collisions make 45% of the scattering of those that carry the heat.", "Half of the heat is carried by phonons below 168 cm⁻¹, and nine tenths below 580, in a spectrum that reaches 1049 and whose widest gap runs from 869 to 936. Half is carried by free paths of over 0.59 nm, in modes that hold 12% of the heat capacity. Half is carried by phonons that are faster than 2.0 km/s, and half by those that live longer than 0.32 ps. These medians follow whichever modes still carry the heat, so more scattering can raise them. Those figures are of the mean over directions. In the worst one, half of the heat is carried by modes that hold 0.80% of the heat capacity, and the carriers' velocities have a median component that way of 1.5 km/s, and their lifetimes a median of 0.57 ps. In the best, those are 6.7%, 1.6 km/s and 0.34 ps.", "By frequency, in steps of 100 cm⁻¹ from zero, the shares of the heat are 40, 11, 7, 16, 11, 6, 1 and 2%, with 5% above 800. By branch, counted from the lowest at each wavevector, the first 6 carry 12, 13, 10, 3, 2 and 1%, and the other 18 together 59%.", "These are the 8 modes with the largest shares of the heat on this mesh of 1,386 wavevectors, each with its number of equivalent wavevectors, its frequency, speed and lifetime, and their joint share: branch 3 at q = (0, 0, 1/9), ×2, 18 cm⁻¹, 3.1 km/s, 5.9 ps, 1.1%; branch 3 at q = (1/7, 0, 0), ×2, 26 cm⁻¹, 4.3 km/s, 2.9 ps, 1.0%; branch 2 at q = (0, 1/11, 1/9), ×4, 21 cm⁻¹, 3.0 km/s, 2.9 ps, 0.9%; branch 1 at q = (1/7, 0, 0), ×2, 14 cm⁻¹, 2.7 km/s, 4.8 ps, 0.6%; branch 3 at q = (0, 1/11, 0), ×2, 25 cm⁻¹, 3.6 km/s, 2.0 ps, 0.6%; branch 3 at q = (1/7, 0, −1/9), ×2, 32 cm⁻¹, 3.8 km/s, 2.3 ps, 0.6%; branch 3 at q = (0, 1/11, 1/9), ×4, 34 cm⁻¹, 4.0 km/s, 1.0 ps, 0.6%; branch 2 at q = (1/7, 0, 0), ×2, 16 cm⁻¹, 2.8 km/s, 4.0 ps, 0.6%. The modes nearest Γ also stand for the longer waves that the mesh misses, so their shares, and those of the lowest frequencies, depend on the mesh. The four-phonon rates are sampled at random, so the lifetime and share of a mode that is scattered mostly that way can be far off.", "It would be 56% higher without four-phonon scattering, the same with one isotope of each element, and the same by relaxation times, which treat every collision as resisting the flow. Tunnelling between modes gives 53% of it, or 0.55 W/(m K), which is left out of the shares of the heat above. Our own correction for the longest sound waves, which phono3py's mesh samples poorly, gives 2% of the conductivity. In grains of 100 nm, whose walls scatter every phonon, it is 1.02 W/(m K), or 99% as much. That includes 0.55 W/(m K) of tunnelling, which was calculated again with the walls' scattering added to the modes' widths. Of the heat in those grains, tunnelling aside, half is carried below 177 cm⁻¹ and nine tenths below 582, and the lowest three branches carry 34%. With tunnelling, the conductivity within such a grain is 1.25 W/(m K) along a, 1.21 along b and 0.62 along c. Tunnelling isn't calculated again for the mean values without four-phonon scattering and with one isotope of each element, but is held at 0.55 W/(m K).", "By the fitted force constants, the lowest optical mode at Γ is 58 cm⁻¹, with 76% of its kinetic energy on F (62% on F3) and 21% on Rb; and the lowest mode of the waves that double the cell, at q = (1/2, 1/2, 1/2), is 30 cm⁻¹, with 50% of its kinetic energy on Rb and 45% on F (23% on F2 and 13% on F3). Under 40 cm⁻¹ the fit can be off by tens of cm⁻¹, and can hide a weak instability. A mode can be low because its atoms are heavy, so these shares needn't show which atom is held most loosely.", "At 600 K its phonons are strongly damped. Heat then also shifts their frequencies, which is left out, and can change the value by a third or more. The widths and the four-phonon share may be too high, and the conductivity too low, since the crystal has stiff bonds, with phonons up to 1049 cm⁻¹, and where such bonds swing, as in a molecular ion, this method can overstate four-phonon scattering.", "A separate calculation of its harmonic spectrum, by frozen waves, found no imaginary mode at its own wavevectors.", "The remaining notes are on the crystal's structure and ground state.", "The crystal's relaxation began in space group P1 with 8 atoms in the primitive cell, and ended within 0.03 Å of the higher symmetry of space group C2."]}, "run_times": {"this_property": ["Drawing of randomly displaced supercells: 1 s on 4 vCPUs (AMD EPYC).", "r²SCAN single point, 182 runs: from 5 s (24 atoms, 6 k-points) to 30 s (40 atoms, 2×2×2 k-mesh) on 4 vCPUs, summing to 35 min.", "r²SCAN DFPT permittivity and Born charges with their ground state (8 atoms, 90 k-points, further k-points of its own for the field's response): 8 s on 16 vCPUs (AMD EPYC).", "phono3py and FourPhonon, phonon Boltzmann transport with three-phonon scattering and randomly sampled four-phonon processes, after a fit of force constants to given forces (8 atoms, 1,386 three-phonon q-points): 7.7 min on 16 vCPUs (AMD EPYC).", "Together these used 4.4 vCPU-hours."]}}